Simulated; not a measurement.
{"formula": "Mg4Au5Ga", "space_group": "P4/mmm", "property": "relaxed structure and formation energy", "method": {"name": "r²SCAN", "program": "dft", "known_error": "On alloys and other crystals with few anions or none in our tests, it missed measured formation enthalpies by 0.05 eV per atom and volumes by 1.5% on average. Its competing phases and elements may have used any of our builds. Put on one zero, their energies agreed within 0.13 meV per atom in nine of ten, but about one magnetic run in fifty ended in another state."}, "notes": ["A learned potential took the relaxation's first steps, and DFT finished it. No distortion of lower symmetry was looked for, except any that an order of spins or orbitals brings, so the crystal may be unstable against one.", "The values with spin–orbit coupling rest on a further run, with no atom moved. All the others leave it out.", "The hull is built from a list of measured and predicted phases of these elements, in the same method. Most of those were relaxed by a learned potential and then loosely by DFT, which in a few left the potential's cell as it was.", "In our tests the cohesive energies of 22 transition metals missed by 0.4 eV per atom on average, and a compound carries its elements' errors in proportion.", "The states at the Fermi level are averaged over about 0.1 eV.", "A label such as Mg1 counts that element's sites, in the structure's order.", "The formation energy is relative to hcp Mg, fcc Au and α-Ga.", "Our list of phases has no other structure of this formula, so none was compared."], "values": {"formation_energy_eV_per_atom": -0.503, "energy_above_hull_meV_per_atom": 38, "cohesive_energy_eV_per_atom": 3.18, "band_gap_eV": 0.0, "states_at_fermi_level_per_eV_per_atom": 0.28, "unenhanced_sommerfeld_coefficient_mJ_per_K2_per_mol_of_atoms": 0.67, "density_g_per_cm3": 10.98, "volume_Å3_per_atom": 17.42, "magnetic_order": "none", "formation_energy_with_spin_orbit_eV_per_atom": -0.508, "band_gap_with_spin_orbit_eV": 0.0, "states_at_fermi_level_with_spin_orbit_per_eV_per_atom": 0.3, "dimensions_of_bonding": 3, "is_polar": false, "nearest_neighbours_Å": {"Au–Ga": 2.81, "Mg–Au": 2.82}, "neighbours": {"Mg1": "8 Au at 2.84 Å and 6 Mg (1 at 3.20, 1 at 3.21 and 4 at 3.31 Å)", "Mg2": "8 Au (4 at 2.82 and 4 at 2.83 Å), 1 Ga at 3.13 Å and 5 Mg (1 at 3.20 and 4 at 3.31 Å)", "Au1": "8 Mg at 2.84 Å and 6 Au (2 at 3.21 and 4 at 3.31 Å)", "Au2": "8 Mg (4 at 2.83 and 4 at 2.84 Å) and 6 Au (1 at 3.17, 1 at 3.21 and 4 at 3.31 Å)", "Au3": "4 Ga at 2.81 Å, 4 Mg at 2.82 Å and 6 Au (1 at 3.12, 1 at 3.17 and 4 at 3.31 Å)", "Ga": "8 Au at 2.81 Å, 2 Mg at 3.13 Å and 4 Ga at 3.31 Å"}, "lowest_mixture_of_other_formulas": [{"formula": "MgAu", "space_group": "Pm-3m", "share_of_atoms": 0.6, "formation_energy_eV_per_atom": -0.61, "structure_is_from": "the Materials Project"}, {"formula": "MgAu2Ga", "space_group": "P6_3/mmc", "share_of_atoms": 0.4, "formation_energy_eV_per_atom": -0.438, "structure_is_from": "the Materials Project"}], "energy_above_that_mixture_meV_per_atom": 38}, "structure": {"cell": {"a": 3.312, "c": 15.879}, "sites": [["Mg", "2g", 0, 0, 0.1012], ["Mg", "2g", 0, 0, 0.3026], ["Au", "1c", 0.5, 0.5, 0], ["Au", "2h", 0.5, 0.5, 0.2021], ["Au", "2h", 0.5, 0.5, 0.4018], ["Ga", "1b", 0, 0, 0.5]], "relaxed_in": "r²SCAN", "before_relaxation": {"source": "a calculated one from the Alexandria database", "space_group": "P4/mmm", "cell": {"a": 3.368, "c": 15.886}, "sites": [["Mg", "2g", 0, 0, 0.1006], ["Mg", "2g", 0, 0, 0.3017], ["Au", "1c", 0.5, 0.5, 0], ["Au", "2h", 0.5, 0.5, 0.2011], ["Au", "2h", 0.5, 0.5, 0.3996], ["Ga", "1b", 0, 0, 0.5]]}}, "notes_on_the_results": {"notes": ["The relaxed crystal is itself among the listed phases, one from Alexandria.", "No lower state came from starting with parallel spins."]}, "run_times": {"relaxation_and_ground_state": ["The learned potential PET-MAD, first guess at the structure, which DFT may not use (10 atoms): 14 s on 4 vCPUs (AMD EPYC).", "r²SCAN single point, 5 runs (10 atoms): from 14 s (256 k-points, light settings) to 23 s (256 k-points, spin-polarised, light settings) on 4 vCPUs (AMD EPYC), summing to 93 s.", "r²SCAN relaxation (10 atoms, 256 k-points, 6 steps): 9 s on 16 vCPUs (AMD EPYC).", "r²SCAN single point with band energies (10 atoms, 288 k-points, bands at 141 k-points): 9 s on 16 vCPUs (AMD EPYC).", "r²SCAN single point with density of states (10 atoms, 98 k-points, 784-point k-mesh for the density of states): 20 s on 4 vCPUs (AMD EPYC).", "r²SCAN+SOC single point with density of states (10 atoms, 98 k-points, 784-point k-mesh for the density of states): 24 s on 16 vCPUs (AMD EPYC).", "Together these used 20 vCPU-minutes."]}}